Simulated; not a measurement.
{"formula": "Lu4Al2O9", "space_group": "P2_1/c", "property": "orbital make-up of the electronic states", "method": {"name": "r²SCAN, with Löwdin's projections of the states", "program": "our DFT code", "known_error": "In our tests on 61 crystals, our DFT code and VASP agreed within 0.05 eV on a centre and 1 point on a share nine times in ten, but another choice of orbitals often changes a share by 10 to 60% of itself, and typically moves a centre by 0.1 eV, or by 0.3 for an early metal's d and 0.7 for a metal's p."}, "notes": ["Our DFT code projects the states on free atoms' orbitals, made orthogonal by Löwdin's method, and our own script averages over energy, so counts and shares are approximate.", "A shell's centre is the mean energy of the middle 80% of its filled states, over all its element's atoms, and its marks are the means around their 10% and 90% points. Its count includes its share of the bonds, so a formally empty shell has one too.", "What a shell has below the lowest energy that is counted, as in the 2s bands of N, O and F, is left out, so its count can be short.", "Energies are from the valence-band top, and states are counted down to −12 eV. A shell may have gaps between its marks, so its centre is a mean and needn't be a level. Weight in a distant band can pull a mark far out, and the centre too.", "The shares of the highest filled and the lowest empty state are means over any states that are degenerate with them. Those within 0.3 eV can differ, since a flatter band nearby can outweigh that state.", "The d shell of Lu is wide enough to take in part of the neighbours' states, so its weight in the filled states can be too high.", "r²SCAN puts Lu's filled 4f levels too high, so their centre is too shallow, and their share of the highest filled states can be too high.", "These states are calculated without spin–orbit coupling, which would split Lu 4f.", "The remaining notes are on the crystal's structure and ground state.", "The gap in r²SCAN is typically 20 to 30% too narrow, by our tests."], "caution": "Some of these results are doubtful; see the notes after them.", "values": {"filled_shells": {"Lu 5d": {"electrons_per_atom": 1.2, "centre_eV": -2.48, "lower_mark_eV": -4.0, "upper_mark_eV": -0.9}, "Lu 4f": {"electrons_per_atom": 14.0, "centre_eV": -1.52, "lower_mark_eV": -2.0, "upper_mark_eV": -0.9}, "Al 3p": {"electrons_per_atom": 0.7, "centre_eV": -3.13, "lower_mark_eV": -4.3, "upper_mark_eV": -1.3}, "O 2p": {"electrons_per_atom": 5.0, "centre_eV": -2.01, "lower_mark_eV": -3.9, "upper_mark_eV": -0.3}}, "shares_within_0.3_eV_of_the_valence_band_top_percent": {"O 2p": 75, "Lu 4f": 21, "Lu 5d": 2, "the rest": 2}, "shares_within_0.3_eV_of_the_conduction_band_bottom_percent": {"Lu 5d": 9, "O 2p": 6, "Al 3p": 5, "the rest": 80}, "shares_of_the_highest_filled_state_percent": {"O 2p": 77, "Lu 4f": 20, "Al 3p": 1, "Lu 5d": 1, "the rest": 1}, "shares_of_the_lowest_empty_state_percent": {"Lu 5d": 8, "Al 3p": 4, "O 2p": 3, "the rest": 85}}, "structure": {"cell": {"a": 7.185, "b": 10.267, "c": 11.034, "beta": 107.99}, "sites": [["Lu", "4e", 0.0216, 0.1012, 0.3037], ["Lu", "4e", 0.1598, 0.6208, 0.5816], ["Lu", "4e", 0.343, 0.1283, 0.9418], ["Lu", "4e", 0.4783, 0.6151, 0.2163], ["Al", "4e", 0.2147, 0.1728, 0.6272], ["Al", "4e", 0.3447, 0.67, 0.8895], ["O", "4e", 0.0706, 0.2333, 0.4812], ["O", "4e", 0.0781, 0.5079, 0.3924], ["O", "4e", 0.2043, 0.748, 0.2531], ["O", "4e", 0.2109, 0.0068, 0.6499], ["O", "4e", 0.2307, 0.2466, 0.2707], ["O", "4e", 0.3096, 0.5059, 0.849], ["O", "4e", 0.364, 0.7327, 0.0404], ["O", "4e", 0.4338, 0.2382, 0.6159], ["O", "4e", 0.437, 0.5071, 0.6102]], "relaxed_in": "r²SCAN", "starting_structure": "a calculated one from the Materials Project"}, "ground_state": {"method": "r²SCAN", "program": "our DFT code", "energy_above_hull_meV_per_atom": 41, "magnetic_order": "none"}, "notes_on_the_results": {"notes": ["The rest of the states lies in shells that aren't named, such as most elements' outer s, or in no orbital, as between the atoms. At the conduction-band bottom it is so large that the named shells are a poor description. Most metals' empty p shells aren't projected on, so their neighbours' counts and shares take in part of that weight."]}, "run_times": {"this_property": ["Our DFT code, r²SCAN single point with density of states (60 atoms, 36 k-points, 288-point k-mesh for the density of states): 10 min on 16 vCPUs (AMD EPYC)."]}}